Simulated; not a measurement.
{"formula": "Sc2NiIr3", "space_group": "R-3m", "property": "relaxed structure and formation energy", "method": {"name": "r²SCAN", "program": "our DFT code", "known_error": "On alloys and other crystals with few anions or none in our tests, it missed measured formation enthalpies by 0.05 eV per atom and volumes by 1.5% on average. Its competing phases and elements may have used any of our builds. Put on one zero, their energies agreed within 0.13 meV per atom in nine of ten, but about one magnetic run in fifty ended in another state."}, "notes": ["A learned potential took the relaxation's first steps, and DFT finished it. No distortion of lower symmetry was looked for, except any that an order of spins or orbitals brings, so the crystal may be unstable against one.", "The values with spin–orbit coupling rest on a further run, with no atom moved. All the others leave it out. In our tests on six compounds, our DFT code and VASP differed by 0.01 eV per atom on average in the coupling's effect on the formation energy.", "The hull is built from a list of measured and predicted phases of these elements, in the same method. Most of those were relaxed by a learned potential and then loosely by DFT, which in a few left the potential's cell as it was.", "In our tests the cohesive energies of 22 transition metals missed by 0.4 eV per atom on average, and a compound carries its elements' errors in proportion.", "The states at the Fermi level are averaged over about 0.1 eV.", "The formation energy is relative to hcp Sc (ferromagnetic in r²SCAN, unlike the real metal; the moments lower that metal by about 40 meV per Sc atom), ferromagnetic fcc Ni and fcc Ir.", "Our list of phases has no other structure of this formula, so none was compared."], "values": {"formation_energy_eV_per_atom": -0.79, "energy_above_hull_meV_per_atom": 8, "cohesive_energy_eV_per_atom": 6.47, "band_gap_eV": 0.0, "states_at_fermi_level_per_eV_per_atom": 0.74, "unenhanced_sommerfeld_coefficient_mJ_per_K2_per_mol_of_atoms": 1.75, "density_g_per_cm3": 12.77, "volume_Å3_per_atom": 15.72, "magnetic_order": "none", "formation_energy_with_spin_orbit_eV_per_atom": -0.801, "band_gap_with_spin_orbit_eV": 0.0, "states_at_fermi_level_with_spin_orbit_per_eV_per_atom": 0.71, "dimensions_of_bonding": 3, "is_polar": false, "nearest_neighbours_Å": {"Ni–Ir": 2.49, "Sc–Ir": 2.89}, "neighbours": {"Sc": "9 Ir (3 at 2.89 and 6 at 3.02 Å), 4 Sc (1 at 3.00 and 3 at 3.17 Å) and 3 Ni at 3.06 Å", "Ni": "6 Ir at 2.49 Å and 6 Sc at 3.06 Å [icosahedron]", "Ir": "2 Ni at 2.49 Å, 4 Ir at 2.62 Å and 6 Sc (2 at 2.89 and 4 at 3.02 Å) [icosahedron]"}, "lowest_mixture_of_other_formulas": [{"formula": "ScIr2", "space_group": "P6_3/mmc", "share_of_atoms": 0.5, "formation_energy_eV_per_atom": -0.848, "structure_is_from": "OQMD"}, {"formula": "ScIr", "space_group": "Pm-3m", "share_of_atoms": 0.333, "formation_energy_eV_per_atom": -1.122, "structure_is_from": "the Materials Project"}, {"formula": "Ni", "share_of_atoms": 0.167}], "energy_above_that_mixture_meV_per_atom": 8}, "structure": {"cell": {"a": 5.239, "c": 11.904}, "sites": [["Sc", "6c", 0, 0, 0.3738], ["Ni", "3a", 0, 0, 0], ["Ir", "9d", 0.5, 0, 0.5]], "relaxed_in": "r²SCAN", "before_relaxation": {"source": "a guess, made by putting other elements into a known structure and scaling its cell", "space_group": "R-3m", "cell": {"a": 5.168, "c": 11.992}, "sites": [["Sc", "6c", 0, 0, 0.3742], ["Ni", "3a", 0, 0, 0], ["Ir", "9d", 0.5, 0, 0.5]]}}, "notes_on_the_results": {"notes": ["The ScIr₂ in the mixture lies 37 meV per atom below a measured form, which is in space group Fd-3m (COD 2310175).", "No lower state came from starting with parallel or opposed spins."]}, "run_times": {"relaxation_and_ground_state": ["The learned potential PET-OMat, first guess at the structure, which DFT may not use (6 atoms): 8 s on 4 vCPUs (AMD EPYC).", "Our DFT code, r²SCAN single point, 15 runs: from 7 s (6 atoms, 98 k-points, spin-polarised) to 32 s (6 atoms, 7×7×7 k-mesh, spin-polarised, light settings) on 4 vCPUs (AMD EPYC), summing to 3.7 min.", "Our DFT code, r²SCAN single point, 2 runs (12 atoms, spin-polarised, light settings): 12 s (200 k-points) and 13 s (216 k-points) on 16 vCPUs (AMD EPYC).", "Our DFT code, r²SCAN relaxation (6 atoms, 432 k-points, 5 steps): 12 s on 4 vCPUs (AMD EPYC).", "Our DFT code, r²SCAN single point with band energies (6 atoms, 8×8×8 k-mesh, bands at 247 k-points): 18 s on 4 vCPUs (AMD EPYC).", "Our DFT code, r²SCAN single point with density of states (6 atoms, 6×6×6 k-mesh, 12×12×12 k-mesh for the density of states): 12 s on 4 vCPUs (AMD EPYC).", "Our DFT code, r²SCAN+SOC single point with density of states (6 atoms, 6×6×6 k-mesh, 12×12×12 k-mesh for the density of states): 15 s on 16 vCPUs (AMD EPYC).", "Together these used 29 vCPU-minutes."]}}